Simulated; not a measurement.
{"formula": "La3Sc2Ag3", "space_group": "Immm", "property": "plasma frequency and Fermi velocity", "method": {"name": "r²SCAN", "program": "The DFT code and BoltzTraP2 26.3.1", "known_error": "In our tests on 28 metals, its plasma frequencies missed the measured ones by 13% in the median and were mostly too high, most of all in the magnets Fe and FeSn, at 1.7 and 2.6 times the measured."}, "notes": ["BoltzTraP2 interpolated the bands from 410 irreducible k-points. The sums over the Fermi surface are at 300 K, without spin–orbit coupling. The plasma frequency is Drude's, unscreened. All electrons are taken to have one mean free path λ, which isn't calculated. Correlations that make electrons heavier are left out.", "These are the figures of the magnetic order that is given, and can change much with that order."], "caution": "The crystal's structure or ground state is in some doubt; see the notes after the results.", "structure": {"cell": {"a": 3.583, "b": 5.459, "c": 22.048}, "sites": [["La", "2a", 0, 0, 0], ["La", "4j", 0.5, 0, 0.3751], ["Sc", "4i", 0, 0, 0.2349], ["Ag", "2c", 0.5, 0.5, 0], ["Ag", "4j", 0.5, 0, 0.1334]], "relaxed_in": "r²SCAN", "starting_structure": "a calculated one from the Alexandria database"}, "values": {"plasma_frequency_eV": 2.85, "rms_fermi_velocity_1e5_m_per_s": 3.09, "resistivity_times_mean_free_path_1e-16_ohm_m2": 20.1, "lowest_plasma_frequency_eV": 1.81, "highest_plasma_frequency_eV": 3.52, "resistivity_times_mean_free_path_along_best_axis_1e-16_ohm_m2": 14.0, "resistivity_times_mean_free_path_along_worst_axis_1e-16_ohm_m2": 42.9, "spin_polarisation_of_current_percent": 2}, "ground_state": {"method": "r²SCAN", "program": "dft", "energy_above_hull_meV_per_atom": 47, "magnetic_order": "ferromagnetic", "kind_of_order_is_decided_in_this_method": false}, "notes_on_the_results": {"notes": ["The plasma frequency is 3.52 eV along a, 2.95 along b and 1.81 along c, with a root mean square of 2.85.", "The resistivity times λ is 14.0 × 10⁻¹⁶ Ω m² along a, 18.3 along b and 42.9 along c, with a harmonic mean of 20.1.", "The mean plasma frequency is 2.03 eV for the majority spin and 2.00 eV for the minority spin, which add in squares. In these sums the two spins have 0.39 and 0.48 states per eV and atom, with root-mean-square velocities of 3.29 and 2.92 × 10⁵ m/s. With one relaxation time, the current's spin polarisation is 2%, in favour of the majority spin.", "The remaining notes are on the crystal's structure and ground state.", "The magnetic order is undecided, since the lowest states are too close to rank with confidence. DFT often gives a metal weak moments that the real one lacks, so this one's may not be real."]}, "run_times": {"this_property": ["r²SCAN single point with band energies, 5 runs (8 atoms, 480 k-points, spin-polarised): from 36 s (bands at 76 k-points) to 56 s (bands at 320 k-points) on 16 vCPUs (AMD EPYC), summing to 4.0 min.", "BoltzTraP2, band interpolation and Boltzmann transport, 3 runs (8 atoms, 16 bands): from 4 s (176 irreducible k-points) to 6 s (410 irreducible k-points) on 4 vCPUs (AMD EPYC), summing to 15 s.", "Together these used 65 vCPU-minutes."]}}